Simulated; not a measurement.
{"formula": "Tl2CeSmS4", "space_group": "P2/m", "property": "relaxed structure and formation energy", "method": {"name": "r²SCAN+rVV10", "program": "our DFT code"}, "notes": ["A learned potential took the relaxation's first steps, and DFT finished it. No distortion of lower symmetry was looked for, except any that an order of spins or orbitals brings, so the crystal may be unstable against one.", "The hull is built from a list of measured and predicted phases of these elements, in the same method. Most of those were relaxed by a learned potential and then loosely by DFT, which in a few left the potential's cell as it was.", "A label such as Tl1 counts that element's sites, in the structure's order.", "The formation energy is relative to hcp Tl, fcc Ce, rhombohedral Sm and orthorhombic S₈.", "Our list of phases has no other structure of this formula, so none was compared.", "Sm is calculated as trivalent, with its 4f electrons held in the core, so their moment and levels are left out. Its PAW file is pslibrary's, regenerated with an added f projector that was set by agreement with VASP.", "Holding 4f in the core leaves false steps in formation energy from one lanthanide to the next. The energy above the hull mostly cancels these steps. r²SCAN leaves the 4f electron of trivalent Ce at the Fermi level, which can make an insulator a metal. A partly filled 4f shell has several states in r²SCAN, and a calculation can end in one that is up to 0.1 eV per atom above the lowest. A frozen 4f shell overstates the lanthanides' contraction. In our r²SCAN tests against measured cells, insulators' volumes were typically 2% too large with Pr or Nd and 1 to 2% too small with Dy to Tm, against 0.5% too large with Y, La or Lu. Sm's empty 4f level may really lie below the conduction band, and narrow the gap.", "Beside the open 4f shell of trivalent Ce, Eu or Yb, the gap in r²SCAN+rVV10 usually opens at the 4f levels, and was 4 to 8 times too narrow in our tests on five oxides.", "r²SCAN+rVV10 can choose the wrong magnetic order, or give one to a crystal that really has none.", "The moment on Ce is the spin alone, without the orbital moment, which opposes the spin and is usually larger."], "caution": "Some of these results are doubtful; see the notes after them.", "structure": {"cell": {"a": 7.17, "b": 4.137, "c": 7.786, "beta": 107.83}, "sites": [["Tl", "1a", 0, 0, 0], ["Tl", "1e", 0.5, 0.5, 0], ["Ce", "1f", 0, 0.5, 0.5], ["Sm", "1g", 0.5, 0, 0.5], ["S", "2m", 0.2399, 0, 0.7061], ["S", "2n", 0.2693, 0.5, 0.2952]], "relaxed_in": "r²SCAN+rVV10", "before_relaxation": {"source": "a calculated one from the Alexandria database", "space_group": "P2/m", "cell": {"a": 7.211, "b": 4.166, "c": 7.864, "beta": 107.72}, "sites": [["Tl", "1a", 0, 0, 0], ["Tl", "1e", 0.5, 0.5, 0], ["Ce", "1f", 0, 0.5, 0.5], ["Sm", "1g", 0.5, 0, 0.5], ["S", "2m", 0.2359, 0, 0.7019], ["S", "2n", 0.2685, 0.5, 0.2986]]}}, "values": {"formation_energy_eV_per_atom": -1.691, "energy_above_hull_meV_per_atom": 1, "band_gap_eV": 0.8, "gap_is_direct": false, "least_direct_gap_eV": 0.81, "density_g_per_cm3": 6.25, "volume_Å3_per_atom": 27.48, "magnetic_order_without_the_4f_moments_of_Sm": "ferromagnetic", "kind_of_order_is_decided_in_this_method": false, "net_moment_without_the_4f_moments_of_Sm_μB_per_formula_unit": 1.0, "dimensions_of_bonding": 3, "is_polar": false, "nearest_neighbours_Å": {"Sm–S": 2.81, "Ce–S": 2.85, "Tl–S": 3.22}, "neighbours": {"Tl1": "6 S (4 at 3.25 and 2 at 3.26 Å) [TlS₆ octahedron, angles 79 to 101°]", "Tl2": "6 S at 3.22 Å [TlS₆ octahedron, angles 79 to 101°]", "Ce": "6 S (4 at 2.85 and 2 at 2.86 Å) [CeS₆ octahedron, angles 85 to 95°]", "Sm": "6 S (2 at 2.81 and 4 at 2.82 Å) [SmS₆ octahedron, angles 86 to 94°]", "S1": "1 Sm at 2.81 Å, 2 Ce at 2.85 Å and 3 Tl (2 at 3.22 and 1 at 3.26 Å)", "S2": "2 Sm at 2.82 Å, 1 Ce at 2.86 Å and 3 Tl (1 at 3.22 and 2 at 3.25 Å)"}, "lowest_mixture_of_other_formulas": [{"formula": "TlCeS2", "space_group": "R-3m", "share_of_atoms": 0.5, "formation_energy_eV_per_atom": -1.677, "structure_is_by_analogy": true}, {"formula": "TlSmS2", "space_group": "R-3m", "share_of_atoms": 0.5, "formation_energy_eV_per_atom": -1.707, "structure_is_from": "the Materials Project"}], "energy_above_that_mixture_meV_per_atom": 1}, "notes_on_the_results": {"notes": ["Through its 6 S, Tl1 shares edges with 6 Tl, 4 Ce and 2 Sm, and corners with 6 Sm. Through its 6 S, Tl2 shares edges with 6 Tl, 2 Ce and 4 Sm, and corners with 6 Ce. Through its 6 S, Ce shares edges with 6 Tl, 2 Ce and 4 Sm, and corners with 6 Tl. Through its 6 S, Sm shares edges with 6 Tl, 4 Ce and 2 Sm, and corners with 6 Tl.", "The magnetic order is undecided, since the lowest states are too close to rank with confidence.", "The magnetic order is in doubt, since the runs that ranked the orders may have filled the orbitals differently.", "The band gap is indirect, from the zone-boundary point k = (0.5, 0.5, 0) to the zone-boundary point k = (0, 0.5, 0.5). Both edges of the gap belong to the majority spin. The least direct gap within one spin lies at the zone-boundary point k = (0, 0.5, 0.5). The calculation leaves out spin–orbit coupling, which may narrow or close its gap. In our tests on 202 insulators with thallium, it took 0.15 eV off the gap in the median, and up to 1.0. Here k is in the reciprocal axes of the conventional cell.", "Its bands and formation energy have no values with spin–orbit coupling, since VASP, which has to add it for this crystal, doesn't find our DFT code's gap, or its lack of one."], "on_the_method": {"known_error": "On compounds with a large volume per atom in our tests, it missed measured formation enthalpies by 0.06 eV per atom and volumes by 1.7% on average. Its competing phases and elements may have used any of our builds. Put on one zero, their energies agreed within 0.13 meV per atom in nine of ten, but about one magnetic run in fifty ended in another state."}}, "run_times": {"relaxation_and_ground_state": ["The learned potential PET-OMat, first guess at the structure, which DFT may not use (8 atoms): 9 s on 4 vCPUs (Intel Xeon).", "Our DFT code, r²SCAN+rVV10 single point, 9 runs (8 atoms, spin-polarised): from 50 s (54 k-points, light settings) to 2.1 min (48 k-points) on 4 vCPUs (Intel Xeon), summing to 11 min.", "Our DFT code, r²SCAN+rVV10 single point, 11 runs (spin-polarised): from 17 s (16 atoms, 30 k-points, light settings) to 12 min (16 atoms, 100 k-points) on 16 vCPUs, summing to 27 min.", "Our DFT code, r²SCAN+rVV10 relaxation, 4 runs (spin-polarised): from 80 s (8 atoms, 168 k-points, 2 steps) to 7.1 min (32 atoms, 48 k-points, 2 steps) on 16 vCPUs (Intel Xeon), summing to 15 min.", "Our DFT code, r²SCAN+rVV10 relaxation, 3 runs (spin-polarised): from 9.0 min (32 atoms, 24 k-points, 2 steps) to 17 min (32 atoms, 48 k-points, 2 steps) on 32 vCPUs (Intel Xeon), summing to 36 min.", "Our DFT code, r²SCAN+rVV10 single point (8 atoms, 54 k-points, light settings): 11 s on 4 vCPUs (Intel Xeon).", "Our DFT code, r²SCAN+rVV10 relaxation, with its SCF unconverged (16 atoms, 100 k-points, spin-polarised): 5.2 min on 16 vCPUs (Intel Xeon).", "Our DFT code, r²SCAN+rVV10 single point with band energies, 3 runs (8 atoms, 168 k-points, spin-polarised): from 20 s to 45 s (both of those: bands at 22 k-points) on 16 vCPUs, summing to 92 s."]}}